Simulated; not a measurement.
{"formula": "Ba2AgZrS5", "space_group": "Cmc2_1", "property": "band gap", "method": {"name": "HSE06, without phonons or spin–orbit coupling", "program": "dft", "known_error": "In our tests HSE06 closed several narrow gaps, of up to 0.3 eV, and an optical one of 0.75 eV. A zero can also be false where the real crystal has a lower symmetry."}, "notes": ["The calculation keeps the crystal's symmetry, so it could miss a gap that needs orbitals or charges to order, or atoms to pair."], "values": {"band_gap_eV": 0.0}, "structure": {"cell": {"a": 3.936, "b": 18.018, "c": 12.677}, "sites": [["Ag", "4a", 0, 0.0383, 0], ["Ba", "4a", 0, 0.3702, 0.1387], ["Ba", "4a", 0, 0.3844, 0.7583], ["Zr", "4a", 0, 0.2917, 0.4394], ["S", "4a", 0, 0.0033, 0.6785], ["S", "4a", 0, 0.1544, 0.4453], ["S", "4a", 0, 0.1963, 0.0762], ["S", "4a", 0, 0.2104, 0.8042], ["S", "4a", 0, 0.4386, 0.396]], "relaxed_in": "r²SCAN+rVV10", "starting_structure": "a calculated one from the Alexandria database"}, "ground_state": {"method": "r²SCAN+rVV10", "program": "dft", "energy_above_hull_meV_per_atom": 87, "band_gap_eV": 0.0, "magnetic_order": "none"}, "run_times": {"this_property": ["HSE06 single point with band energies (18 atoms, 60 k-points, bands at 8 k-points): 57 s on 32 vCPUs (AMD EPYC).", "HSE06 single point (18 atoms, 60 k-points): 39 s on 32 vCPUs (AMD EPYC).", "Together these used 51 vCPU-minutes."]}}